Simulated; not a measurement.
{"formula": "MnRh4Zn5", "space_group": "C2/m", "property": "Bader charges", "method": {"name": "r²SCAN, with Bader's analysis of the density", "program": "our DFT code", "known_error": "In our tests on over 100 crystals, our DFT code's and VASP's mean charges of an element differed by 0.01 e in the median, and by about 0.3 e at most, in perchlorates, where our DFT code's match a calculation with all the electrons."}, "notes": ["Sites are numbered by element in the order of the structure's list, and are given only where an element's atoms differ by 0.05 e or more.", "A Bader charge is not an oxidation state: in a salt it's usually smaller, and in an alloy it also counts how the atoms share the space.", "Our own script averages the atoms' charges, and gives any maximum of the density on a bond between two like atoms of a non-metal or metalloid to those atoms.", "Electrons between the atoms, as in an electride, count as an atom's unless the density has a maximum there.", "The remaining notes are on the crystal's structure and ground state.", "r²SCAN can give a metal moments that are too large, or that the real one lacks, and can choose the wrong order."], "structure": {"cell": {"a": 12.869, "b": 4.224, "c": 5.18, "beta": 106.77}, "sites": [["Mn", "2a", 0, 0, 0], ["Rh", "4i", 0.2003, 0, 0.3014], ["Rh", "4i", 0.4041, 0, 0.1276], ["Zn", "2c", 0, 0, 0.5], ["Zn", "4i", 0.2043, 0, 0.8069], ["Zn", "4i", 0.3962, 0, 0.6202]], "relaxed_in": "r²SCAN", "starting_structure": "a calculated one from the Alexandria database"}, "values": {"mean_charges_e": {"Mn": 0.78, "Rh": -0.62, "Zn": 0.34}, "charges_of_unlike_sites_e": {"Rh1": -0.59, "Rh2": -0.65, "Zn1": 0.19, "Zn2": 0.41, "Zn3": 0.36}, "mean_basin_volumes_Å3": {"Mn": 10.7, "Rh": 16.9, "Zn": 11.3}}, "ground_state": {"method": "r²SCAN", "program": "our DFT code", "energy_above_hull_meV_per_atom": 10, "magnetic_order": "antiferromagnetic"}, "run_times": {"this_property": ["Our DFT code, r²SCAN single point with Bader charges (20 atoms, 336 k-points, spin-polarised): 72 s on 16 vCPUs (AMD EPYC)."]}}